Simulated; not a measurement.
{"property": "how strain changes a hop's barrier", "host": "α-quartz", "formula": "SiO2", "defect": "an interstitial Ga", "symbol": "Ga_i", "method": "Plane-wave PAW DFT, in a supercell of 144 sites with one k-point away from Γ, Gaussian smearing of 0.01 eV and no symmetry, at 0 K and without vibrations, dispersion or spin–orbit coupling. The starts are the lowest form and the highest saddle of the lowest path for long-range travel that a search with elastic bands had found in r²SCAN, without strain and with an older build. r²SCAN relaxed the atoms to 0.005 eV/Å without strain, and to 0.01 at each strain of the series. The saddle, to twice those forces, came from a minimum-mode search that tested its curvature and order once but not its ends, and was mostly followed by relaxations across that mode and our own Newton steps along it. HSE06 and PBEsol each moved the atoms again, without strain. Each method has its own lattice and elastic constants, and its cutoff's middle is 570 eV in r²SCAN, 510 eV in HSE06 and 510 eV in PBEsol. Each relaxed cell was searched for lower electronic states. A strained one starts from the unstrained structure and magnetic order, so another form may come lower under strain. Dipoles come from the stress less the perfect supercell's, averaged over the defect's own symmetry. Charged formation energies have Kumagai and Oba's correction, with r²SCAN's static permittivity and its slope in the strain. Their dipoles take the band edge's own slope, in place of the program's estimated offset. A barrier is a plain difference of energies.", "known_error": "This kind missed its check against measurements. The main methods missed five measured migration volumes, all small, by 93% of their mean size on average. Only one was in a host with a gap, germanium, where r²SCAN has the right sign but over twice the size. No saddle's anisotropy was checked. A migration volume can depend on the supercell's size, mostly in oxides and Ge. In r²SCAN a larger supercell changed 13 of 77 migration volumes by over 10% and 0.5 Å³, with a median of 19% among those. Ten of them were among the 32 in oxides, and two among the five in Ge.", "definitions": "Strain and stress are positive in tension. The conventional cell's a lies along x and its b in the plane of x and y, and tensors are listed as xx, yy, zz, yz, xz and xy. The elastic dipole is minus the formation energy's slope in the strain, with the atoms' chemical potentials fixed. The relaxation volume is that energy's slope in the pressure, where 1 Å³ is 6.24 meV/GPa. It's the crystal's change of volume at a fixed number of sites. An atom's listed neighbours are only its nearest, and may leave out bonds that are over about a tenth longer. A charged defect's values depend on where its electrons go, and have the Fermi level tied to the valence band's top unless they name the conduction band. Where a strain splits either edge, dipoles and slopes take its mean. The barrier is the saddle's energy over the lowest form's, which needn't lie beside it, and leaves out the defect's formation. The migration dipole is the saddle's less the mean over the lowest form's orientations, and a positive migration volume means that pressure raises the barrier. Under biaxial strain the crystal is a film on the named plane with a free face, and under uniaxial stress a bar along the named direction with free sides, both by linear elasticity. Slopes are for the printed orientation under each equivalent plane or direction. The series takes at each sign the one that lowers the energy most, as if the defect could turn, and does so for the form and the saddle separately, so it gives the easiest copy of this hop, which needn't be enough for long-range travel. The barrier's slopes hold only while a strain splits the lowest form's orientations by less than kT.", "notes": ["In this host relaxation volumes, and the slopes that follow from them, can depend on the supercell's size. In r²SCAN a larger supercell changed 5 of 14 tested states' relaxation volumes in this host by 12 to 26%.", "The search for this path had a lower r²SCAN barrier in a larger supercell, so the barrier here, and any rate from it, probably depends on the cell's size.", "Another form lay within 0.15 eV of the lowest, and could fall below it under strain.", "This charge needn't be the stable one at a given Fermi level.", "Without strain, one such path runs only along one line, or any equivalent one, and the search found none as low that spreads further.", "In HSE06 a first try at the saddle didn't finish, so its limits on the forces are 2.5 times the usual ones."], "host_crystal": {"space_group": "P3_221", "a_b_c_Å": {"r²SCAN": [4.919, 4.919, 5.416], "HSE06": [4.982, 4.982, 5.467], "PBEsol": [4.949, 4.949, 5.441]}, "volume_per_atom_Å3": {"r²SCAN": 12.61, "HSE06": 13.06, "PBEsol": 12.82}, "bulk_modulus_GPa": {"r²SCAN": 38, "HSE06": 32, "PBEsol": 31}, "elastic_constants_in_r²SCAN_GPa": {"C11": 86, "C12": 9, "C13": 12, "C14": 18, "C24": -18, "C33": 106, "C44": 59, "C56": 18, "C66": 39}, "band_gap_eV": {"r²SCAN": 6.61, "HSE06": 7.7, "PBEsol": 5.73}, "gap_under_pressure_meV_per_GPa": {"r²SCAN": 93.1, "HSE06": 105.0, "PBEsol": 78.1}}, "lowest_form": {"charge": 3, "net_spin_μB": 0, "structure_in_r²SCAN": {"point_group_within_0.1_Å": "2", "in_words": "One Ga lies between the sites, with 4 O at 1.87 to 1.88 Å.", "nearest_atoms_Å": ["Ga 0.00 0.00 0.00", "O 1.42 1.01 0.67", "O 1.43 -1.03 -0.63", "O -1.45 0.66 -0.99", "O -1.44 -0.67 1.01"]}, "Bader_charges_and_volumes_in_r²SCAN": "Ga +2.02 e and 9.2 Å³; the perfect host's O -1.68 e and 17.6 Å³; the perfect host's Si +3.37 e and 2.7 Å³", "elastic_dipole_eV": {"r²SCAN": [0.1, -1.9, -1.0, 1.0, 0.0, 0.0], "HSE06": [0.7, -2.3, -1.9, 1.1, 0.0, -0.1], "PBEsol": [-0.3, -2.3, -1.5, 1.0, 0.0, 0.0]}, "relaxation_volume_Å3": {"r²SCAN": -3.9, "HSE06": -5.5, "PBEsol": -7.0}, "relaxation_volume_with_the_Fermi_level_at_the_conduction_band_Å3": {"r²SCAN": 40.8, "HSE06": 45.0, "PBEsol": 30.6}}, "saddle": {"charge": 3, "net_spin_μB": 0, "structure_in_r²SCAN": {"point_group_within_0.1_Å": "1", "in_words": "One Ga lies between the sites, with 2 O at 1.89 Å and 3 O at 2.06 to 2.22 Å. The host's other largest moves are O by 0.59 Å and O by 0.56 Å.", "nearest_atoms_Å": ["Ga 0.00 0.00 0.00", "O -1.71 -0.69 0.41", "O 1.48 1.15 -0.15", "O 1.28 -0.95 -1.29", "O -1.31 0.71 -1.48", "O 0.23 -1.59 1.54", "O 0.08 1.54 1.76"]}, "Bader_charges_and_volumes_in_r²SCAN": "Ga +2.04 e and 8.4 Å³", "elastic_dipole_eV": {"r²SCAN": [0.9, -2.2, -5.0, -0.3, -1.3, 2.1], "HSE06": [-0.1, -2.6, -6.9, -0.7, -1.2, 2.2], "PBEsol": [0.3, -2.7, -5.0, 0.1, -1.2, 1.8]}, "relaxation_volume_Å3": {"r²SCAN": -7.6, "HSE06": -14.7, "PBEsol": -11.5}, "relaxation_volume_with_the_Fermi_level_at_the_conduction_band_Å3": {"r²SCAN": 37.1, "HSE06": 35.8, "PBEsol": 26.0}}, "hop": {"largest_moves_between_its_ends": "Ga by (-0.1, -0.1, -1.8) Å", "barrier_eV": {"r²SCAN": 0.2, "HSE06": 0.26, "PBEsol": 0.16}, "migration_dipole_eV": {"r²SCAN": [1.9, -1.3, -3.9, -0.3, -1.3, 2.1], "HSE06": [0.7, -1.8, -5.0, -0.7, -1.2, 2.2], "PBEsol": [1.6, -1.4, -3.5, 0.1, -1.2, 1.8]}, "migration_volume_Å3": {"r²SCAN": -3.6, "HSE06": -9.1, "PBEsol": -4.4}, "slopes_of_the_barrier": {"meV_per_%_of_biaxial_strain": {"(0 0 1)": {"r²SCAN": -15, "HSE06": 3, "PBEsol": -9}}, "meV_per_%_of_strain_under_uniaxial_stress": {"[1 0 0]": {"r²SCAN": -26, "HSE06": -14, "PBEsol": -21}, "[1 1 0]": {"r²SCAN": -22, "HSE06": -14, "PBEsol": -17}, "[0 1 0]": {"r²SCAN": 29, "HSE06": 32, "PBEsol": 27}}}, "classical_rates_with_an_assumed_prefactor_of_1e13_per_s": {"at_400_°C": "A method's barrier is under 3 kT, so such a rate doesn't apply."}}, "agreement_of_the_methods": "Each of the defect's volumes and slopes has 3 methods. Of the 9 that aren't close to zero, they differ on the sign of 1 (the biaxial slope for the barrier on (0 0 1)), and their range is a median 44% of the largest size.", "series_in_r²SCAN": {"hydrostatic_pressure": {"volume_change_%": [-1.5, 0.0, 1.5], "pressure_GPa": [0.59, 0.0, -0.55], "lowest_form": {"mean_distance_from_Ga_to_its_4_nearest_O_Å": [1.874, 1.874, 1.874]}, "saddle": {"mean_distance_from_Ga_to_its_4_nearest_O_Å": [1.988, 1.982, 1.987]}, "barrier_eV": [0.183, 0.195, 0.209]}, "biaxial_strain_on_(0 0 1)": {"strain_%": [-2.0, -1.0, 0.0, 1.0, 2.0], "stress_GPa": [-2.01, -0.96, 0.0, 0.89, 1.7], "volume_change_per_unit_strain": 1.77, "lowest_form": {"mean_distance_from_Ga_to_its_4_nearest_O_Å": [1.872, 1.873, 1.874, 1.874, 1.875]}, "saddle": {"mean_distance_from_Ga_to_its_4_nearest_O_Å": [1.999, 1.99, 1.982, 1.976, 1.966]}, "barrier_eV": [0.229, 0.212, 0.195, 0.182, 0.171]}, "uniaxial_stress_along_[1 0 0]_unless_another_is_named": {"strain_%": [-1.0, 0.0, 1.0], "stress_GPa": [-0.77, 0.0, 0.77], "volume_change_per_unit_strain": 0.74, "lowest_form": {"direction": ["[1 1 0]", null, "[1 0 0]"], "mean_distance_from_Ga_to_its_4_nearest_O_Å": [1.874, 1.874, 1.875]}, "saddle": {"direction": ["[0 1 0]", null, "[1 0 0]"], "mean_distance_from_Ga_to_its_4_nearest_O_Å": [1.98, 1.982, 1.983]}, "barrier_eV": [0.173, 0.195, 0.181]}}, "run_times": ["r²SCAN relaxation and search for lower states of the perfect supercell, in the DFT code (144 atoms): 97 s on 8 vCPUs (AMD EPYC).", "r²SCAN relaxation and search for lower states, in the DFT code (145 atoms): 148 s on 8 vCPUs (AMD EPYC).", "r²SCAN relaxations and searches for lower states under strain of the perfect supercell, in the DFT code, 5 runs (144 atoms): 147 to 279 s each on 8 vCPUs (AMD EPYC).", "r²SCAN relaxations and searches for lower states under strain, in the DFT code (145 atoms): 843 s on 8 vCPUs (AMD EPYC).", "r²SCAN saddle search and search for lower states, in the DFT code (145 atoms): 603 s on 8 vCPUs (AMD EPYC).", "r²SCAN saddle searches and searches for lower states under strain, in the DFT code (145 atoms): 934 s on 8 vCPUs (AMD EPYC).", "HSE06 relaxation and search for lower states of the perfect supercell, in the DFT code (144 atoms): 24 s on one H200.", "HSE06 relaxation and search for lower states, in the DFT code (145 atoms): 25 s on one H200.", "HSE06 saddle search and search for lower states, in the DFT code, 2 runs (145 atoms): 55 to 59 s each on one H200.", "PBEsol relaxation and search for lower states of the perfect supercell, in the DFT code (144 atoms): 44 s on 8 vCPUs (AMD EPYC).", "PBEsol relaxation and search for lower states, in the DFT code (145 atoms): 86 s on 8 vCPUs (AMD EPYC).", "PBEsol saddle search and search for lower states, in the DFT code (145 atoms): 107 s on 8 vCPUs (AMD EPYC)."]}